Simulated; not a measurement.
{"formula": "NaTl2Cr3F12", "space_group": "C2/m", "property": "electric field gradients and quadrupole couplings", "method": {"name": "r²SCAN+U (U = 1 eV on Cr)", "program": "dft", "known_error": "In our tests on 74 crystals, none a known magnet or with a U, 83 quadrupole couplings lay typically 10% from the measured ones, but small ones can be far off, and in four salts with nearly degenerate d orbitals Fe's Mössbauer splittings were mostly 1.6 to 3 times too large."}, "notes": ["The gradients are for atoms at rest. Vzz is the tensor's principal value of largest size. A coupling is the size of eQVzz/h, for the isotope's tabulated quadrupole moment Q (Stone, IAEA, INDC(NDS)-0833, 2021). A site's number counts its element's sites in the structure's order.", "Spin–orbit coupling is left out, which can move the gradients at and beside Tl. In our tests it moved some heavy elements' by next to nothing, and Bi's in Bi₂Se₃ by over half.", "We haven't compared a gradient at Tl with measurement, so the known error doesn't cover it.", "The gradients are those of the magnetic state, whose order, uneven filling of the orbitals or slight distortion can give a site a gradient or an asymmetry that the structure's symmetry forbids. Where it makes a site's atoms differ, the largest is given. An NQR line leaves out the hyperfine field of that order, which would split it.", "The remaining notes are on the crystal's structure and ground state.", "In our tests on five chlorides and bromides, the gap in r²SCAN with a U was up to 1.5 eV too narrow. We have tested no fluoride, whose gap may be several eV too narrow.", "r²SCAN+U can choose the wrong magnetic order, or give one to a crystal that really has none."], "values": {"sites": {"Na": {"Vzz_1e21_V_per_m2": -1.26, "asymmetry": 0.29, "Vzz_axis": "at 38° to its shortest bond (to F)", "isotope": "23Na", "quadrupole_coupling_size_MHz": 3.17, "highest_NQR_line_MHz": 1.61}, "Tl": {"Vzz_1e21_V_per_m2": -10.2, "asymmetry": 0.13}, "Cr1": {"Vzz_1e21_V_per_m2": -5.42, "asymmetry": 0.19, "isotope": "53Cr", "quadrupole_coupling_size_MHz": 19.7, "highest_NQR_line_MHz": 9.89}, "Cr2": {"Vzz_1e21_V_per_m2": -4.81, "asymmetry": 0.09, "isotope": "53Cr", "quadrupole_coupling_size_MHz": 17.5, "highest_NQR_line_MHz": 8.74}, "F1": {"Vzz_1e21_V_per_m2": 8.39, "asymmetry": 0.32}, "F2": {"Vzz_1e21_V_per_m2": 11.4, "asymmetry": 0.27}, "F3": {"Vzz_1e21_V_per_m2": 11.2, "asymmetry": 0.33}, "F4": {"Vzz_1e21_V_per_m2": 7.68, "asymmetry": 0.13}}}, "structure": {"cell": {"a": 12.54, "b": 7.281, "c": 7.064, "beta": 121.93}, "sites": [["Na", "2a", 0, 0, 0], ["Tl", "4i", 0.3422, 0, 0.1091], ["Cr", "2c", 0, 0, 0.5], ["Cr", "4f", 0.25, 0.25, 0.5], ["F", "4i", 0.1118, 0, 0.8094], ["F", "4i", 0.3058, 0, 0.5754], ["F", "8j", 0.0898, 0.1929, 0.458], ["F", "8j", 0.1813, 0.2029, 0.1941]], "relaxed_in": "r²SCAN+U (U = 1 eV on Cr)", "starting_structure": "a calculated one from the Alexandria database"}, "ground_state": {"method": "r²SCAN+U", "program": "dft", "energy_above_hull_meV_per_atom": 6, "magnetic_order": "antiferromagnetic"}, "notes_on_the_results": {"notes": ["The remaining notes are on the crystal's structure and ground state.", "The crystal's relaxation began in space group R-3m with 18 atoms in the primitive cell, and didn't keep that symmetry."]}, "run_times": {"this_property": ["r²SCAN+U single point with electric field gradients (36 atoms, 108 k-points, spin-polarised): 2.3 min on 16 vCPUs (Intel Xeon)."]}}